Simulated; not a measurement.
{"formula": "Y3IrSi3", "space_group": "C2/m", "property": "Bader charges", "method": {"name": "r²SCAN, with Bader's analysis of the density", "program": "our DFT code", "known_error": "In our tests on over 100 crystals, our DFT code's and VASP's mean charges of an element differed by 0.01 e in the median, and by about 0.3 e at most, in perchlorates, where our DFT code's match a calculation with all the electrons."}, "notes": ["Sites are numbered by element in the order of the structure's list, and are given only where an element's atoms differ by 0.05 e or more.", "A Bader charge is not an oxidation state: in a salt it's usually smaller, and in an alloy it also counts how the atoms share the space.", "Our own script averages the atoms' charges, and gives any maximum of the density on a bond between two like atoms of a non-metal or metalloid to those atoms.", "Electrons between the atoms, as in an electride, count as an atom's unless the density has a maximum there.", "The values leave out spin–orbit coupling."], "structure": {"cell": {"a": 10.598, "b": 4.226, "c": 13.539, "beta": 111.13}, "sites": [["Y", "4i", 0.0192, 0, 0.3745], ["Y", "4i", 0.1016, 0, 0.9208], ["Y", "4i", 0.2427, 0, 0.2276], ["Ir", "4i", 0.253, 0, 0.5841], ["Si", "4i", 0.3664, 0, 0.4561], ["Si", "4i", 0.3861, 0, 0.9248], ["Si", "4i", 0.4509, 0, 0.7611]], "relaxed_in": "r²SCAN", "starting_structure": "a calculated one from the Alexandria database"}, "values": {"mean_charges_e": {"Y": 1.57, "Ir": -1.82, "Si": -0.97}, "charges_of_unlike_sites_e": {"Y1": 1.65, "Y2": 1.5, "Y3": 1.56, "Si1": 0.06, "Si2": -1.61, "Si3": -1.34}, "mean_basin_volumes_Å3": {"Y": 16.1, "Ir": 24.5, "Si": 22.9}}, "ground_state": {"method": "r²SCAN", "program": "our DFT code", "energy_above_hull_meV_per_atom": 0, "magnetic_order": "none"}, "run_times": {"this_property": ["Our DFT code, r²SCAN single point with Bader charges (14 atoms, 400 k-points): 16 s on 16 vCPUs (AMD EPYC)."]}}